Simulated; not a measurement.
{"formula": "Ca2PdSi", "space_group": "P2_1/m", "property": "plasma frequency and Fermi velocity", "method": {"name": "r²SCAN", "program": "The DFT code and BoltzTraP2 26.3.1", "known_error": "In our tests on 28 metals, its plasma frequencies missed the measured ones by 13% in the median and were mostly too high, most of all in the magnets Fe and FeSn, at 1.7 and 2.6 times the measured."}, "notes": ["BoltzTraP2 interpolated the bands from 804 irreducible k-points. The sums over the Fermi surface are at 300 K, without spin–orbit coupling. The plasma frequency is Drude's, unscreened. All electrons are taken to have one mean free path λ, which isn't calculated. Correlations that make electrons heavier are left out."], "values": {"plasma_frequency_eV": 2.34, "rms_fermi_velocity_1e5_m_per_s": 4.38, "resistivity_times_mean_free_path_1e-16_ohm_m2": 43.4, "lowest_plasma_frequency_eV": 0.99, "highest_plasma_frequency_eV": 3.7, "resistivity_times_mean_free_path_along_best_axis_1e-16_ohm_m2": 18.9, "resistivity_times_mean_free_path_along_worst_axis_1e-16_ohm_m2": 156}, "structure": {"cell": {"a": 5.417, "b": 4.467, "c": 8.322, "beta": 101.33}, "sites": [["Ca", "2e", 0.2177, 0.25, 0.4205], ["Ca", "2e", 0.7174, 0.25, 0.9336], ["Pd", "2e", 0.6803, 0.25, 0.2743], ["Si", "2e", 0.1791, 0.25, 0.7713]], "relaxed_in": "r²SCAN", "starting_structure": "a calculated one from the Alexandria database"}, "ground_state": {"method": "r²SCAN", "program": "dft", "energy_above_hull_meV_per_atom": 51, "magnetic_order": "none"}, "notes_on_the_results": {"notes": ["The plasma frequency is 3.70 eV along b, 1.36 at 23° from [10−1] and 0.99 along [101], with a root mean square of 2.34. On their own k-mesh, these sums have 0.27 states per eV and atom at the Fermi level.", "The resistivity times λ is 18.9 × 10⁻¹⁶ Ω m² along b, 100 at 16° from [10−1] and 156 at 8° from [101], with a harmonic mean of 43.4."]}, "run_times": {"this_property": ["r²SCAN single point with band energies, 5 runs (8 atoms, 240 k-points): from 7 s (bands at 116 k-points) to 15 s (bands at 804 k-points) on 16 vCPUs (AMD EPYC), summing to 53 s.", "BoltzTraP2, band interpolation and Boltzmann transport, 3 runs (8 atoms, 4 bands): from 2 s (116 irreducible k-points) to 4 s (804 irreducible k-points) on 4 vCPUs (AMD EPYC), summing to 9 s.", "Together these used 15 vCPU-minutes."]}}